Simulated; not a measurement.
{"material": "Ti(0001) on ZnWO₄(010) (wolframite structure)", "family": "metal films on ceramics with which they would react", "design": {"metal": "Ti(0001)", "substrate": "ZnWO4(010)"}, "interface": "Ti(0001) on ZnWO₄(010) (wolframite structure)", "metal_structure": "hcp", "model": "A clean film on a clean face, at 0 K. It is strained to a common cell with at least six of its atoms to a layer, and never to a smaller one or a multiple of that, even where the two lattices match, so it usually meets the face at many different sites. The work of adhesion is the work to part them, or twice the metal's surface energy if that is less. The contact angle follows from it by the Young–Dupré equation.", "method": "r²SCAN+rVV10 with PAW at 450 eV, in the DFT code. The learned potential PET-MAD searched for the face's reconstruction and the film's placing, and DFT relaxed the lowest that it found, with the ceramic's lower half held and the film's outer layers rigid. There is no dipole correction. Each material's crystal and surface energy, and an insulator's band edges, were calculated once beforehand, and aren't among this design's timed runs.", "check_against_measurements": {"summary": "This method failed its check. On 45 pairs that would react, changes in the work of adhesion were 1.3 J/m² from those of liquid drops, mostly read at second hand, where 0.45 was allowed and predicting none gives 0.94. Under half of the large changes had the right sign. The drops' works were divided by 0.78, for temperature. A real drop lies on the products of its reaction, while this film lies on the unreacted crystal. The angle was not scored, and the height and any barrier are unchecked.", "properties": {}}, "warnings": ["A barrier below about 1 eV may be no barrier at all, since r²SCAN's Fermi level stops near its own conduction edge, which lies up to 0.8 eV below HSE06's.", "There is no Hubbard U, and no spin unless the metal is a magnet, so electrons that pass to the oxide's cations are poorly described."], "work_of_adhesion_J_per_m2": 3.35, "work_to_part_J_per_m2": 3.35, "work_to_part_before_sides_relax_J_per_m2": 7.14, "work_to_part_by_PET_MAD_J_per_m2": 3.15, "given_back_as_sides_relax_J_per_m2": {"film": 0.13, "ceramic": 3.66}, "contact_angle_degrees": 67, "metal_surface_energy_J_per_m2": 2.4, "ceramic_surface_energy_mean_of_both_faces_J_per_m2": 0.68, "first_layer_above_highest_ceramic_atom_angstrom": 0.95, "first_layer_to_nearest_ceramic_atom": {"Ti–O": {"least_angstrom": 1.96, "mean_angstrom": 2.03, "film_atoms": 6, "film_atoms_near_the_least": 6, "near_means_within_angstrom": 0.35}, "Ti–Zn": {"least_angstrom": 2.69, "mean_angstrom": 2.88, "film_atoms": 6, "film_atoms_near_the_least": 5, "near_means_within_angstrom": 0.35}, "Ti–W": {"least_angstrom": 2.77, "mean_angstrom": 3.28, "film_atoms": 6, "film_atoms_near_the_least": 2, "near_means_within_angstrom": 0.35}}, "in_the_top_angstrom_of_a_cell_of_the_bare_face": "2 O and 1 Zn", "area_angstrom2": 45.6, "film_principal_strains": [0.0605, -0.0338], "angle_as_laid_between_film_shortest_in_plane_bond_and_face_shortest_repeat_degrees": 0.0, "k_mesh": [5, 3, 1], "electron_barrier_with_HSE06_edges_eV": 0.61, "ceramic_HSE06_gap_on_its_mesh_eV": 4.42, "barrier_range_over_the_middle_atoms_eV": 0.54, "barrier_definition": "The bulk's HSE06 conduction edge, lined up on the electrostatic potential at the slab's middle atoms, less the slab's r²SCAN+rVV10 Fermi level. The range is the span of those atoms' line-ups. That span is between single sites of a thin, relaxed slab, and isn't the mean's error. In 173 test designs the innermost atoms alone moved the mean by at most about 0.25 eV.", "bulk_HSE06_and_r2SCAN_edges_seconds_on_16_CPUs": 89, "crystals": ["ZnWO₄ is indexed in P2/c, with a = 4.657 Å, b = 5.696 Å, c = 4.901 Å, β = 90.5°, as DFT relaxed it. It started from the Crystallography Open Database's entry 1520641, which PET-MAD relaxed first."], "structure_relaxed_by_PET_MAD": {"cell_angstrom": [[-4.901, 0.0, 0.0], [0.076, -9.314, 0.0], [0.0, 0.0, 29.559]], "elements": ["O", "O", "O", "O", "Zn", "Zn", "W", "W", "O", "O", "O", "O", "O", "O", "O", "O", "W", "W", "Zn", "Zn", "O", "O", "O", "O", "O", "O", "O", "O", "Zn", "Zn", "W", "W", "O", "O", "O", "O", "O", "O", "O", "O", "W", "W", "Zn", "Zn", "O", "O", "O", "O", "Ti", "Ti", "Ti", "Ti", "Ti", "Ti", "Ti", "Ti", "Ti", "Ti", "Ti", "Ti", "Ti", "Ti", "Ti", "Ti", "Ti", "Ti", "Ti", "Ti", "Ti", "Ti", "Ti", "Ti"], "positions_angstrom": [[-2.078, -3.456, 5.503], [-2.04, -8.113, 5.503], [-0.317, -1.19, 5.5], [-0.279, -5.847, 5.5], [-3.629, -4.651, 6.032], [-3.591, -9.308, 6.032], [-1.199, -2.32, 6.558], [-1.161, -6.977, 6.558], [-4.592, -3.357, 7.081], [-4.554, -8.014, 7.081], [-2.709, -1.292, 7.081], [-2.671, -5.949, 7.081], [-0.286, -1.313, 8.253], [-0.248, -5.97, 8.253], [-2.121, -3.341, 8.256], [-2.083, -7.998, 8.256], [-3.654, -2.331, 8.725], [-3.616, -6.988, 8.725], [-1.225, -0.002, 9.477], [-1.186, -4.659, 9.477], [-2.916, -1.134, 9.826], [-2.878, -5.79, 9.826], [-4.398, -3.523, 9.826], [-4.36, -8.18, 9.826], [-1.965, -3.561, 11.206], [-1.883, -8.149, 11.235], [-0.511, -1.121, 11.208], [-0.381, -5.794, 11.303], [-3.62, -4.674, 11.538], [-3.687, 0.009, 11.453], [-1.261, -2.326, 12.293], [-1.116, -7.02, 12.373], [-4.605, -3.341, 12.807], [-4.465, -8.031, 12.853], [-2.84, -1.29, 12.76], [-2.63, -5.974, 12.919], [-0.426, -1.272, 13.897], [-0.175, -6.006, 14.058], [-2.168, -3.293, 13.886], [-2.022, -8.115, 13.909], [-3.785, -2.257, 14.417], [-3.528, -7.09, 14.434], [-1.93, -0.459, 14.956], [-1.089, -4.509, 14.849], [-4.426, -1.438, 16.166], [-2.361, -6.22, 15.837], [-4.096, -3.793, 15.611], [-4.625, -7.861, 15.939], [-5.251, -9.292, 17.203], [-7.86, -7.687, 17.117], [-5.267, -12.309, 17.1], [-7.672, -10.709, 17.316], [-5.438, -15.624, 16.972], [-7.779, -13.935, 16.958], [-5.922, -10.856, 19.476], [-8.441, -9.234, 19.45], [-6.009, -13.989, 19.282], [-8.415, -12.462, 19.355], [-6.037, -7.703, 19.37], [-8.48, -15.45, 19.284], [-5.333, -9.244, 21.746], [-7.796, -7.692, 21.746], [-5.308, -12.349, 21.746], [-7.771, -10.796, 21.746], [-5.282, -15.453, 21.746], [-7.745, -13.901, 21.746], [-6.137, -10.796, 24.06], [-8.6, -9.244, 24.06], [-6.112, -13.901, 24.06], [-8.575, -12.349, 24.06], [-6.162, -7.692, 24.06], [-8.55, -15.453, 24.06]]}, "structure_relaxed_by_DFT": {"cell_angstrom": [[-4.901, 0.0, 0.0], [0.076, -9.314, 0.0], [0.0, 0.0, 29.559]], "elements": ["O", "O", "O", "O", "Zn", "Zn", "W", "W", "O", "O", "O", "O", "O", "O", "O", "O", "W", "W", "Zn", "Zn", "O", "O", "O", "O", "O", "O", "O", "O", "Zn", "Zn", "W", "W", "O", "O", "O", "O", "O", "O", "O", "O", "W", "W", "Zn", "Zn", "O", "O", "O", "O", "Ti", "Ti", "Ti", "Ti", "Ti", "Ti", "Ti", "Ti", "Ti", "Ti", "Ti", "Ti", "Ti", "Ti", "Ti", "Ti", "Ti", "Ti", "Ti", "Ti", "Ti", "Ti", "Ti", "Ti"], "positions_angstrom": [[-2.078, -3.456, 5.503], [-2.04, -8.113, 5.503], [-0.317, -1.19, 5.5], [-0.279, -5.847, 5.5], [-3.629, -4.651, 6.032], [-3.591, -9.308, 6.032], [-1.199, -2.32, 6.558], [-1.161, -6.977, 6.558], [-4.592, -3.357, 7.081], [-4.554, -8.014, 7.081], [-2.709, -1.292, 7.081], [-2.671, -5.949, 7.081], [-0.286, -1.313, 8.253], [-0.248, -5.97, 8.253], [-2.121, -3.341, 8.256], [-2.083, -7.998, 8.256], [-3.654, -2.331, 8.725], [-3.616, -6.988, 8.725], [-1.225, -0.002, 9.477], [-1.186, -4.659, 9.477], [-2.916, -1.134, 9.826], [-2.878, -5.79, 9.826], [-4.398, -3.523, 9.826], [-4.36, -8.18, 9.826], [-1.96, -3.565, 11.163], [-1.894, -8.151, 11.179], [-0.5, -1.137, 11.174], [-0.357, -5.808, 11.256], [-3.598, -4.662, 11.602], [-3.679, -0.048, 11.494], [-1.24, -2.342, 12.282], [-1.102, -7.038, 12.317], [-4.636, -3.388, 12.794], [-4.474, -8.063, 12.794], [-2.811, -1.326, 12.776], [-2.583, -5.968, 12.891], [-0.376, -1.307, 13.882], [-0.119, -6.036, 14.054], [-2.2, -3.333, 13.85], [-2.032, -8.135, 13.85], [-3.735, -2.268, 14.473], [-3.513, -7.145, 14.393], [-1.854, -0.462, 14.95], [-1.15, -4.562, 14.768], [-4.501, -1.392, 16.135], [-2.388, -6.138, 15.751], [-4.321, -3.855, 15.55], [-4.638, -7.887, 15.874], [-5.312, -9.248, 17.202], [-7.89, -7.614, 17.071], [-5.339, -12.246, 17.105], [-7.722, -10.718, 17.264], [-5.471, -15.606, 16.902], [-7.868, -13.834, 16.946], [-5.914, -10.819, 19.417], [-8.422, -9.18, 19.378], [-5.986, -13.982, 19.194], [-8.406, -12.418, 19.293], [-6.008, -7.619, 19.315], [-8.468, -15.411, 19.245], [-5.4, -9.219, 21.646], [-7.864, -7.667, 21.646], [-5.375, -12.324, 21.646], [-7.838, -10.771, 21.646], [-5.35, -15.428, 21.646], [-7.813, -13.876, 21.646], [-6.205, -10.771, 23.96], [-8.668, -9.219, 23.96], [-6.179, -13.876, 23.96], [-8.642, -12.324, 23.96], [-6.23, -7.667, 23.96], [-8.617, -15.428, 23.96]]}, "notes_on_the_results": {"warnings": ["The ceramic's top, from which the height is taken, is at its highest O, and 0.61 Å above the bare face's. Of the atoms in its outer 1 Å, 3 of 4 O have risen by 0.23 to 0.61 Å and 1 of 2 Zn has sunk by 0.23 Å. The rest have kept their heights within 0.1 Å.", "The ceramic itself would cleave for less than the work of adhesion, at 1.35 J/m².", "By PET-MAD's energies of known phases, these two would react, by 0.97 eV an atom. This is their contact before any new phase has grown."]}, "run_times": ["search of a film's placings with PET-MAD (72 atoms): 96 s on 16 vCPUs (AMD EPYC).", "r²SCAN+rVV10 relaxation of a slab, 6 runs (24 to 72 atoms): 27 to 650 s each on 16 vCPUs (AMD EPYC, Intel Xeon).", "r²SCAN+rVV10 levels of a slab (72 atoms): 46 s on 16 vCPUs (Intel Xeon)."]}